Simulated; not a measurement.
{"formula": "KNa2HfCl8", "space_group": "P2/m", "property": "effective masses", "method": {"name": "r²SCAN+rVV10 without spin–orbit coupling or phonons, as the bare bands' conductivity masses, averaged over each edge's carriers at 300 K", "program": "The DFT code and BoltzTraP2 26.3.1", "known_error": "We have no test on magnets, whose masses depend strongly on the functional."}, "notes": ["A carrier's mass is the harmonic mean over directions.", "The distance to the next band is the least at one k-point, among the states within 0.1 eV of the edge.", "The moments are held in their order, which a real crystal may have lost at 300 K. Another order, even of nearly the same energy, can halve or double a heavy mass.", "Values are capped at 50 mₑ. A heavier mass is only rough, and the interpolation's noise can make it far too light.", "The remaining notes are on the crystal's structure and ground state.", "r²SCAN+rVV10 can choose the wrong magnetic order, or give one to a crystal that really has none."], "caution": "Some of these results are doubtful; see the notes after them.", "values": {"electron_mass_mₑ": 0.36, "electron_masses_by_direction_mₑ": {"along a": 0.12, "normal to the ab plane": "over 50", "along b": "over 50"}, "electron_density_of_states_mass_mₑ": 4.7, "effective_density_of_conduction_states_at_300_K_per_cm3": 2.6e+20, "distance_to_the_next_conduction_band_of_its_spin_eV": 3.48, "hole_mass_mₑ": 0.28, "hole_masses_by_direction_mₑ": {"along a": 0.093, "normal to the ab plane": "over 50", "along b": "over 50"}, "hole_density_of_states_mass_mₑ": 4.2, "effective_density_of_valence_states_at_300_K_per_cm3": 2.2e+20, "distance_to_the_next_valence_band_of_its_spin_eV": 0.25}, "structure": {"cell": {"a": 5.694, "b": 8.842, "c": 6.421, "beta": 91.59}, "sites": [["K", "1a", 0, 0, 0], ["Na", "2l", 0.5, 0.2699, 0.5], ["Hf", "1b", 0, 0.5, 0], ["Cl", "2m", 0.2372, 0, 0.4778], ["Cl", "2n", 0.2393, 0.5, 0.3235], ["Cl", "4o", 0.242, 0.2991, 0.8554]], "relaxed_in": "r²SCAN+rVV10", "starting_structure": "a calculated one from the Alexandria database"}, "ground_state": {"method": "r²SCAN+rVV10", "program": "dft", "energy_above_hull_meV_per_atom": 86, "magnetic_order": "antiferromagnetic"}, "notes_on_the_results": {"notes": ["Electrons: 0.12 mₑ along a, over 1900 normal to the ab plane and over 1900 along b, with a harmonic mean of 0.36. Their density-of-states mass, with all bands and valleys, is 4.73 mₑ. At the edge's own wavevector, the next band of its spin lies 3.73 eV higher. Among the states within 0.1 eV of the edge, that vertical distance falls to about 3.48 eV.", "Holes: 0.093 mₑ along a, 630 normal to the ab plane and over 1600 along b, with a harmonic mean of 0.28. Their density-of-states mass, with all bands and valleys, is 4.20 mₑ. At the edge's own wavevector, the next band of its spin lies 0.37 eV lower. Among the states within 0.1 eV of the edge, that vertical distance falls to about 0.25 eV.", "The gap of these bands, 0.68 eV, is well under HSE06's, 1.71, so a light band's mass is probably too light.", "The magnetic cell is twice as large as the crystal's primitive cell. That folds the bands, so the next band can be the same one, brought from another wavevector.", "The remaining notes are on the crystal's structure and ground state.", "Where a spin is spread over several atoms, as here, the gap in r²SCAN+rVV10 was typically about half of HSE06's in our tests."]}, "run_times": {"this_property": ["r²SCAN+rVV10 single point with band energies, 7 runs (24 atoms, 72 k-points, spin-polarised): from 18 s (bands at 2 k-points) to 2.3 min (bands at 320 k-points) on 16 vCPUs, summing to 11 min.", "BoltzTraP2, band interpolation and Boltzmann transport (24 atoms, 12 bands, 742 irreducible k-points): 15 s on 4 vCPUs (Intel Xeon).", "Together these used 2.9 vCPU-hours."]}}